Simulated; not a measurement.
{"material": "Au(001) on Mo₂C(101) (ζ-Fe₂N structure)", "family": "metal films on conducting carbides and nitrides", "design": {"metal": "Au(001)", "substrate": "Mo2C(101)"}, "interface": "Au(001) on Mo₂C(101) (ζ-Fe₂N structure)", "metal_structure": "fcc", "model": "A clean film on a clean face, at 0 K. It is strained to a common cell with at least six of its atoms to a layer, and never to a smaller one or a multiple of that, even where the two lattices match, so it usually meets the face at many different sites. The work of adhesion is the work to part them, or twice the metal's surface energy if that is less. The contact angle follows from it by the Young–Dupré equation.", "method": "r²SCAN+rVV10 with PAW, in the DFT code. The learned potential PET-MAD searched for the face's reconstruction and the film's placing, and DFT relaxed the lowest that it found, with the ceramic's lower half held and the film's outer layers rigid. There is no dipole correction. The search had left different reconstructions on the slab's top and its underside, and the film was laid on each. The first is the top's, and the second is the underside's, copied to the top. The work is counted from the more stable interface, which is the first, to the lower of the two bare slabs and of the two free films. The structures, the distances and the work before the sides relax are that interface's. The ceramic's surface energy is that of a slab with the lower of those two reconstructions on both sides, by r²SCAN+rVV10, with its own PAW datasets and a smooth cutoff centred on 450 eV. Each material's crystal, the ceramic's surface energy and the metal's were calculated once beforehand, and aren't among this design's timed runs. The crystals are from the DFT code, and a surface energy whose method isn't given above is from the DFT code.", "check_against_measurements": {"summary": "The work of adhesion was compared with published wetting, mostly read at second hand (Samsonov 1980, Xiao 1996, Nicholas 1998, Frage 2002, and others). Nearly all is of liquid drops, whose works were divided by 0.78, the median ratio of the liquids' measured tensions to the calculated surface energies. Only six pairs on these crystals were scored, too few for a verdict. Changes between Ag, Cu, Co and Ni on TiN were 0.89 J/m² off, against 1.68 for predicting none. The one change of substrate was 2.7 J/m² off, against a single doubtful angle for Co on ZrN, so the least change is supported only for a change of metal. On TiN and TiC, Ag, Cu, Co and Sn came out 0.5 to 1.2 J/m² too high. Pairs that reacted in the laboratory or were disputed were left out, though some are allowed here, such as Co on TiC. The angle was not scored, and the height is unchecked. Those six are all on the rock salt structure. Two that were found later, Cu on Mo₂C and Ag on Ti₂SnC, were missed by 0.1 and 0.2 J/m². The second was calculated to wet fully, so its value is just twice silver's surface energy. The other structures are unchecked, as are films of Sb, Bi and compounds.", "properties": {"work of adhesion": {"bar": "missed, with an error in a change of 1.30 J/m² where at most 0.45 was allowed, on 4 independent changes where 8 were needed", "least_change_taken_as_resolved": "1.5 J/m²"}}}, "caution": "Some of these results are doubtful; see the notes after them.", "work_of_adhesion_J_per_m2": 2.79, "work_to_part_J_per_m2": 2.91, "work_to_part_before_sides_relax_J_per_m2": 3.63, "work_to_part_by_PET_MAD_J_per_m2": null, "given_back_as_sides_relax_J_per_m2": null, "contact_angle_degrees": 0, "metal_surface_energy_J_per_m2": 1.39, "ceramic_surface_energy_mean_of_both_faces_J_per_m2": 3.02, "first_layer_above_highest_ceramic_atom_angstrom": 1.78, "first_layer_to_nearest_ceramic_atom": {"Au–Mo": {"least_angstrom": 2.64, "mean_angstrom": 2.79, "film_atoms": 10, "film_atoms_near_the_least": 10, "near_means_within_angstrom": 0.35}, "Au–C": {"least_angstrom": 2.18, "mean_angstrom": 2.8, "film_atoms": 10, "film_atoms_near_the_least": 5, "near_means_within_angstrom": 0.35}}, "in_the_top_angstrom_of_a_cell_of_the_bare_face": "2 C and 4 Mo, for the reconstruction under the film", "area_angstrom2": 84.8, "film_principal_strains": [0.0416, -0.0315], "angle_as_laid_between_film_shortest_in_plane_bond_and_face_shortest_repeat_degrees": 0.0, "k_mesh": [4, 2, 1], "crystals": ["Mo₂C is indexed in Pbcn, with a = 4.718 Å, b = 6.040 Å, c = 5.197 Å, as DFT relaxed it. It started from the Materials Project's entry mp-1552, which PET-MAD relaxed first."], "structure_relaxed_by_PET_MAD": {"cell_angstrom": [[0.0, 6.04, 0.0], [-14.039, 0.0, 0.0], [0.0, 0.0, 28.325]], "elements": ["Mo", "Mo", "Mo", "Mo", "C", "C", "C", "C", "Mo", "Mo", "Mo", "Mo", "Mo", "Mo", "Mo", "Mo", "C", "C", "C", "C", "Mo", "Mo", "Mo", "Mo", "Mo", "Mo", "Mo", "Mo", "C", "C", "C", "C", "Mo", "Mo", "Mo", "Mo", "Mo", "Mo", "Mo", "Mo", "C", "C", "C", "C", "Mo", "Mo", "Mo", "Mo", "Mo", "Mo", "Mo", "Mo", "C", "C", "C", "C", "Mo", "Mo", "Mo", "Mo", "Mo", "Mo", "Mo", "Mo", "C", "C", "C", "C", "Mo", "Mo", "Mo", "Mo", "Au", "Au", "Au", "Au", "Au", "Au", "Au", "Au", "Au", "Au", "Au", "Au", "Au", "Au", "Au", "Au", "Au", "Au", "Au", "Au", "Au", "Au", "Au", "Au", "Au", "Au", "Au", "Au", "Au", "Au", "Au", "Au", "Au", "Au", "Au", "Au", "Au", "Au", "Au", "Au"], "positions_angstrom": [[-6.094, 3.778, 5.5], [-13.114, 3.778, 5.5], [-6.236, 0.759, 5.655], [-13.255, 0.759, 5.655], [-1.283, 0.702, 5.688], [-8.303, 0.702, 5.688], [-4.729, 2.273, 5.515], [-11.748, 2.273, 5.515], [-3.352, 0.756, 6.053], [-10.371, 0.756, 6.053], [-3.399, 3.776, 6.266], [-10.419, 3.776, 6.266], [-1.224, 2.31, 7.119], [-8.244, 2.31, 7.119], [-1.192, 5.34, 7.238], [-8.212, 5.34, 7.238], [-4.725, 5.299, 5.513], [-11.745, 5.299, 5.513], [-6.771, 3.784, 7.381], [-13.79, 3.784, 7.381], [-5.303, 5.31, 7.677], [-12.323, 5.31, 7.677], [-5.309, 2.242, 7.677], [-12.329, 2.242, 7.677], [-3.107, 3.813, 8.815], [-10.127, 3.813, 8.815], [-3.076, 0.716, 8.804], [-10.096, 0.716, 8.804], [-5.149, 0.739, 9.147], [-12.168, 0.739, 9.147], [-1.639, 2.281, 9.147], [-8.659, 2.281, 9.147], [-0.207, 0.736, 9.407], [-7.227, 0.736, 9.407], [-0.174, 3.756, 9.443], [-7.194, 3.756, 9.443], [-5.026, 2.269, 10.623], [-12.021, 2.29, 10.594], [-4.975, 5.322, 10.636], [-11.982, 5.324, 10.628], [-0.052, 5.286, 10.868], [-7.067, 5.284, 10.892], [-3.585, 3.761, 10.924], [-10.579, 3.777, 10.909], [-2.128, 5.27, 11.177], [-9.136, 5.287, 11.181], [-2.134, 2.255, 11.172], [-9.138, 2.28, 11.182], [-6.967, 3.759, 12.37], [-13.924, 3.78, 12.341], [-6.923, 0.705, 12.413], [-13.924, 0.726, 12.366], [-1.97, 0.733, 12.646], [-8.998, 0.761, 12.674], [-5.496, 2.26, 12.706], [-12.476, 2.28, 12.667], [-4.042, 0.728, 12.943], [-11.069, 0.73, 12.845], [-3.969, 3.7, 12.983], [-10.99, 3.771, 12.971], [-1.647, 2.37, 13.928], [-8.837, 2.402, 13.989], [-1.798, 5.175, 13.975], [-8.931, 5.228, 14.06], [-3.876, 5.247, 14.369], [-10.958, 5.394, 14.416], [-0.259, 3.815, 14.511], [-7.406, 3.865, 14.513], [-5.902, 5.338, 14.572], [-12.957, 5.427, 14.569], [-6.17, 2.218, 14.652], [-13.043, 2.123, 14.628], [-19.588, 3.74, 16.934], [-17.142, 5.084, 16.42], [-14.209, 3.802, 16.714], [-11.017, 3.46, 15.952], [-22.409, 3.785, 16.652], [-19.607, 6.725, 16.922], [-17.593, 8.186, 15.707], [-14.922, 6.812, 16.18], [-11.254, 6.716, 16.424], [-22.314, 6.823, 16.229], [-21.181, 5.278, 18.757], [-18.264, 5.258, 18.889], [-15.473, 5.316, 18.666], [-12.668, 5.271, 18.575], [-9.918, 5.243, 18.546], [-21.153, 2.216, 18.762], [-18.147, 2.215, 18.736], [-15.417, 2.211, 18.644], [-12.642, 2.205, 18.465], [-9.897, 2.202, 18.523], [-19.683, 3.741, 20.775], [-16.875, 3.741, 20.775], [-14.067, 3.741, 20.775], [-11.259, 3.741, 20.775], [-22.491, 3.741, 20.775], [-19.683, 6.761, 20.775], [-16.875, 6.761, 20.775], [-14.067, 6.761, 20.775], [-11.259, 6.761, 20.775], [-22.491, 6.761, 20.775], [-21.087, 5.251, 22.825], [-18.279, 5.251, 22.825], [-15.471, 5.251, 22.825], [-12.663, 5.251, 22.825], [-9.856, 5.251, 22.825], [-21.087, 2.231, 22.825], [-18.279, 2.231, 22.825], [-15.471, 2.231, 22.825], [-12.663, 2.231, 22.825], [-9.856, 2.231, 22.825]]}, "structure_relaxed_by_DFT": {"cell_angstrom": [[0.0, 6.04, 0.0], [-14.039, 0.0, 0.0], [0.0, 0.0, 28.325]], "elements": ["Mo", "Mo", "Mo", "Mo", "C", "C", "C", "C", "Mo", "Mo", "Mo", "Mo", "Mo", "Mo", "Mo", "Mo", "C", "C", "C", "C", "Mo", "Mo", "Mo", "Mo", "Mo", "Mo", "Mo", "Mo", "C", "C", "C", "C", "Mo", "Mo", "Mo", "Mo", "Mo", "Mo", "Mo", "Mo", "C", "C", "C", "C", "Mo", "Mo", "Mo", "Mo", "Mo", "Mo", "Mo", "Mo", "C", "C", "C", "C", "Mo", "Mo", "Mo", "Mo", "Mo", "Mo", "Mo", "Mo", "C", "C", "C", "C", "Mo", "Mo", "Mo", "Mo", "Au", "Au", "Au", "Au", "Au", "Au", "Au", "Au", "Au", "Au", "Au", "Au", "Au", "Au", "Au", "Au", "Au", "Au", "Au", "Au", "Au", "Au", "Au", "Au", "Au", "Au", "Au", "Au", "Au", "Au", "Au", "Au", "Au", "Au", "Au", "Au", "Au", "Au", "Au", "Au"], "positions_angstrom": [[-6.094, 3.778, 5.5], [-13.114, 3.778, 5.5], [-6.236, 0.759, 5.655], [-13.255, 0.759, 5.655], [-1.283, 0.702, 5.688], [-8.303, 0.702, 5.688], [-4.729, 2.273, 5.515], [-11.748, 2.273, 5.515], [-3.352, 0.756, 6.053], [-10.371, 0.756, 6.053], [-3.399, 3.776, 6.266], [-10.419, 3.776, 6.266], [-1.224, 2.31, 7.119], [-8.244, 2.31, 7.119], [-1.192, 5.34, 7.238], [-8.212, 5.34, 7.238], [-4.725, 5.299, 5.513], [-11.745, 5.299, 5.513], [-6.771, 3.784, 7.381], [-13.79, 3.784, 7.381], [-5.303, 5.31, 7.677], [-12.323, 5.31, 7.677], [-5.309, 2.242, 7.677], [-12.329, 2.242, 7.677], [-3.107, 3.813, 8.815], [-10.127, 3.813, 8.815], [-3.076, 0.716, 8.804], [-10.096, 0.716, 8.804], [-5.149, 0.739, 9.147], [-12.168, 0.739, 9.147], [-1.639, 2.281, 9.147], [-8.659, 2.281, 9.147], [-0.207, 0.736, 9.407], [-7.227, 0.736, 9.407], [-0.174, 3.756, 9.443], [-7.194, 3.756, 9.443], [-5.034, 2.294, 10.6], [-12.036, 2.297, 10.588], [-4.976, 5.319, 10.637], [-11.991, 5.327, 10.637], [-0.052, 5.287, 10.864], [-7.068, 5.288, 10.886], [-3.575, 3.759, 10.949], [-10.58, 3.769, 10.914], [-2.127, 5.297, 11.118], [-9.144, 5.294, 11.149], [-2.124, 2.25, 11.164], [-9.137, 2.256, 11.179], [-6.987, 3.74, 12.318], [-13.933, 3.77, 12.316], [-6.947, 0.7, 12.389], [-13.942, 0.715, 12.341], [-1.976, 0.72, 12.629], [-9.016, 0.742, 12.676], [-5.523, 2.238, 12.649], [-12.508, 2.264, 12.651], [-4.057, 0.706, 12.892], [-11.091, 0.709, 12.834], [-3.999, 3.655, 13.004], [-11.021, 3.744, 12.955], [-1.703, 2.381, 13.897], [-8.845, 2.412, 13.959], [-1.836, 5.16, 13.957], [-8.954, 5.217, 14.049], [-3.874, 5.272, 14.369], [-10.969, 5.388, 14.455], [-0.309, 3.827, 14.519], [-7.416, 3.862, 14.509], [-5.899, 5.3, 14.465], [-12.99, 5.418, 14.526], [-6.128, 2.289, 14.594], [-13.079, 2.163, 14.598], [-19.616, 3.79, 16.876], [-17.112, 5.051, 16.385], [-14.088, 3.816, 16.701], [-11.019, 3.516, 15.871], [-22.44, 3.807, 16.604], [-19.65, 6.726, 16.781], [-17.532, 8.224, 15.824], [-14.932, 6.827, 16.128], [-11.325, 6.807, 16.389], [-22.42, 6.86, 16.219], [-21.194, 5.312, 18.654], [-18.286, 5.297, 18.779], [-15.461, 5.328, 18.578], [-12.65, 5.323, 18.535], [-9.918, 5.298, 18.456], [-21.168, 2.226, 18.646], [-18.225, 2.225, 18.662], [-15.484, 2.233, 18.501], [-12.675, 2.233, 18.517], [-9.921, 2.252, 18.467], [-19.7, 3.766, 20.623], [-16.892, 3.766, 20.623], [-14.084, 3.766, 20.623], [-11.276, 3.766, 20.623], [-22.508, 3.766, 20.623], [-19.7, 6.786, 20.623], [-16.892, 6.786, 20.623], [-14.084, 6.786, 20.623], [-11.276, 6.786, 20.623], [-22.508, 6.786, 20.623], [-21.104, 5.276, 22.673], [-18.296, 5.276, 22.673], [-15.488, 5.276, 22.673], [-12.68, 5.276, 22.673], [-9.872, 5.276, 22.673], [-21.104, 2.256, 22.673], [-18.296, 2.256, 22.673], [-15.488, 2.256, 22.673], [-12.68, 2.256, 22.673], [-9.872, 2.256, 22.673]]}, "work_of_adhesion_is_capped": "The calculated work to part is larger than the metal's own work of cohesion, so the work of adhesion is the latter. The work to part is the interface's, and a margin of under about 0.1 J/m² doesn't settle which would break first.", "notes_on_the_results": {"warnings": ["The first layer's atoms have moved sideways against one another by 0.6 Å in rms, so that layer has turned or rearranged under the rest of the film, and the results are for that structure.", "The film lies on a reconstruction that, when bare, is 0.17 J/m² above the other. The work to part assumes that the face has time to rebuild as it's bared, and would be 3.08 J/m² if it hadn't. A film that is laid cold may stay on the lower reconstruction, where it takes 2.65 J/m² to part.", "The face's reconstructions come from short searches, so the film or the bare face may prefer yet another."], "why_null": "work_to_part_by_PET_MAD_J_per_m2 and given_back_as_sides_relax_J_per_m2 weren't calculated for the slabs that give the work to part."}, "run_times": ["search of a film's placings with PET-MAD (112 atoms): 90 s on 16 vCPUs (AMD EPYC).", "r²SCAN+rVV10 relaxation of a slab, 5 runs (40 to 112 atoms): 102 to 577 s each on 16 vCPUs (AMD EPYC, Intel Xeon).", "r²SCAN+rVV10 single point of a bare slab, 2 runs (72 atoms): 40 to 74 s each on 16 vCPUs (AMD EPYC, Intel Xeon).", "r²SCAN+rVV10 single point of a bare film in the DFT code, 2 runs (40 atoms): 23 to 31 s each on 16 vCPUs (Intel Xeon).", "r²SCAN+rVV10 single point of a joined cell, 2 runs (112 atoms): 104 to 190 s each on 16 vCPUs (Intel Xeon).", "search of a film's placings with PET-MAD (112 atoms): 91 s on 16 vCPUs (AMD EPYC).", "r²SCAN+rVV10 relaxation of a joined cell (112 atoms): 239 s on 16 vCPUs (AMD EPYC).", "r²SCAN+rVV10 relaxation of a bare slab, 2 runs (72 atoms): 108 to 334 s each on 16 vCPUs (Intel Xeon).", "r²SCAN+rVV10 relaxation of a bare film in the DFT code, 2 runs (40 atoms): 125 to 663 s each on 16 vCPUs (Intel Xeon)."]}